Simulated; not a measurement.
{"subject": "2H-WS₂ with Zr on 4.17% of the W sites (7.7×10²⁰ cm⁻³)", "series": ["Dopants on 4.17% of the W sites of 2H-WS₂ (7.7×10²⁰ cm⁻³)", "Zr on W in 2H-WS₂"], "host": {"name": "2H-WS₂", "space_group": "P6_3/mmc", "conventional_vectors_ang": {"a": [3.17, 0.0, 0.0], "b": [-1.585, 2.746, 0.0], "c": [0.0, 0.0, 12.494]}, "about": "Its lattice was relaxed beforehand in our DFT code, with r²SCAN+rVV10. It's the bulk layered crystal, and not a monolayer. Where the cell has several layers, only one holds a dopant.", "conduction_edge_at": "0.53 of the way from Γ to K", "valence_edge_at": "Γ"}, "cell": {"about": "One neutral dopant in a periodic cell with the undoped lattice, so the dopants form an ordered array, all of them substitutional, with no pairs, clusters or compensating defects. It doesn't show whether so much can be dissolved, or how much of it would be active in a real sample. In particular, one neutral dopant can't form a negative DX centre by taking another's electron.", "formula": "W23S48Zr", "nearest_dopants_apart_ang": 11.0, "vectors_ang": [[0.0, -10.983, 0.0], [-9.511, -5.491, 0.0], [0.0, 0.0, -12.494]]}, "structure": {"method": "r²SCAN+rVV10 in VASP 6.6.1 (our patched build), on a k-mesh of 3×3×3, through Γ, with our own optimiser. PBEsol first relaxed 6 starts with no symmetry in a cell of 72 atoms: the dopant on its site, with its neighbours moved out or in, with a bond broken in either of two ways, and shaken. r²SCAN+rVV10 then relaxed the lowest few there, each with the symmetry that it nearly had, and the best once more with no symmetry and a bond stretched. A form with less symmetry is taken only if it's lower by about 0.03 eV. In r²SCAN+rVV10, a dopant whose valence differs from the replaced atom's began with a moment, and unless one is given lost it, or was lower without it. A hybrid's own relaxation, which wasn't run, might trap a carrier that this leaves free.", "site": "W site, beside 6 S", "point_group": "-6m2", "keeps_the_site's_symmetry": true, "dopant's_move_ang": 0.0, "bonds_ang": ["S 2.509", "S 2.509", "S 2.509", "S 2.509", "S 2.509", "S 2.509"], "the_replaced_atom's_bonds_ang": ["S 2.409", "S 2.409", "S 2.409", "S 2.409", "S 2.409", "S 2.409"], "atoms_near_the_dopant_ang": ["Zr 0.000 0.000 0.000", "S 0.000 1.946 1.584", "S 0.000 1.946 -1.584", "S -1.686 -0.973 1.584", "S -1.686 -0.973 -1.584", "S 1.686 -0.973 1.584", "S 1.686 -0.973 -1.584", "W -1.634 -2.773 0.000", "W 3.219 -0.028 0.000", "W 1.634 -2.773 0.000", "W -1.585 2.802 0.000", "W -3.219 -0.028 0.000", "W 1.585 2.802 0.000", "S 3.148 1.818 1.556", "S 3.148 1.818 -1.556", "S 0.000 -3.635 1.556", "S 0.000 -3.635 -1.556", "S -3.148 1.818 1.556", "S -3.148 1.818 -1.556"]}, "lattice_strain": {"method": "r²SCAN+rVV10 in VASP 6.6.1 (our patched build): the doped cell's stress, less the undoped cell's and corrected for the plane waves' cutoff and the forces left on its atoms, over the host's stiffness. This is the strain that would free the cell, to first order, averaged over the dopant's orientations. It includes the free carriers' own effect. The bands below are at the undoped lattice, and the gap's further change is the undoped host's under this strain, in r²SCAN+rVV10.", "known_error": "Against measured lattices, for 17 dopants in Si, Ge, diamond, GaAs, GaSb and two oxides, the median error in the strain over the dopants' density was 0.25 Å³, or 9%, with every sign right, which passed our check. In those oxides, Nb's in SrTiO₃ was 1% too large, and Sn's in In₂O₃ 37% too small. It has no layered host.", "mean_linear_strain_percent": 0.136, "by_axis_percent": {"across c": 0.684, "along c": -0.961}, "linear_strain_over_the_dopants'_density_ang3": 1.77, "gap's_further_change_eV": -0.059}, "bands": {"method": "Each method is a self-consistent run in VASP 6.6.1 (our patched build) on the structure above, with a Gaussian smearing of 0.08 eV and no spin–orbit coupling. Our own script unfolds its orbitals by projecting them on the host's Bloch states. A doped cell's band edge is where most of the weight of the host's edge state has gone, so the dopant's own states may lie in the gap beyond it. Where the dopant splits degenerate states, an edge or valley is the mean of those that fold onto one k-point of the cell. Changes are from the same cell with no dopant, and an edge's own shift is against the mean potential at the cores of the host's atoms beyond the dopant's neighbours. A share on an atom is that of the weight within all the atoms' spheres. Carriers count as free where over half of their orbital (or 35%, if that gives a whole number of them) lies on the host's few states nearest the edge, or nearly all on its nearest dozen, and the edge itself holds some. Two filled orbitals that share one such state evenly count as one. The plane waves reach 330 eV, with the PAW files S_GW, W_sv and Zr_sv.", "known_error": "Which of a dopant's carriers are bound, and its own levels, weren't checked against measurements, and one dopant in a cell can't be a mixture of charge states. Mo on 6.25% of In₂O₃'s In sites has no free electrons here in HSE06, though measured Mo-doped films have 2 to 5×10²⁰ cm⁻³. In our tests on F in ZnO and Al in Si, a cutoff of 620 eV with finer grids moved the meta-GGAs' change of gap, Fermi level and mass by at most 1%. For Al in 54 atoms of Si, a finer k-mesh moved HSE06's by 3%, 1% and under 1%. The array's shape matters. For 147 dopants in two shapes of cell, scaled to one concentration, r²SCAN's change of gap differed by a median of 0.012 eV (28% of it), and for one in ten by over 0.04 eV, or more than its own size.", "HSE06, a screened hybrid": {"k_mesh": "2×2×2, shifted off Γ", "spin": "It was run without spin.", "outcome": "It gives no free carriers.", "undoped_gap_eV": 1.576, "conduction_edge": {"shift_eV": 0.048, "weight_kept_percent": 96, "on_the_dopant_percent": 0.5, "split_between": [{"shift_eV": -0.039, "weight_percent": 22}, {"shift_eV": 0.034, "weight_percent": 36}, {"shift_eV": 0.104, "weight_percent": 38}]}, "valence_edge": {"note": "It isn't well defined, since the dopant spreads its weight over levels that lie well apart.", "split_between": [{"shift_eV": -0.705, "weight_percent": 15}, {"shift_eV": 0.269, "weight_percent": 83}]}, "gap_between_the_cell's_filled_and_empty_bands_at_the_k_points_run_eV": 0.26, "next_valleys": [{"band": "conduction", "at": "0.25 of the way from K to H", "from_the_edge_when_undoped_eV": 0.122, "change_eV": 0.036}]}, "r²SCAN, a meta-GGA": {"k_mesh": "5×5×5, through Γ", "spin": "It was run without spin.", "outcome": "The dopant mixes so strongly with the host's valence band that its holes are neither clearly free nor clearly bound, so they are given no number, Fermi level or mass.", "undoped_gap_eV": 1.149, "gap_change_eV": -0.089, "conduction_edge": {"shift_eV": 0.045, "weight_kept_percent": 95, "on_the_dopant_percent": 0.5, "split_between": [{"shift_eV": -0.031, "weight_percent": 21}, {"shift_eV": 0.031, "weight_percent": 35}, {"shift_eV": 0.097, "weight_percent": 38}]}, "valence_edge": {"shift_eV": 0.134, "weight_kept_percent": 89, "on_the_dopant_percent": 3.5, "split_between": [{"shift_eV": -0.748, "weight_percent": 9}, {"shift_eV": 0.134, "weight_percent": 89}]}, "gap_between_the_cell's_filled_and_empty_bands_at_the_k_points_run_eV": 0.074, "next_valleys": [{"band": "conduction", "at": "0.25 of the way from K to H", "from_the_edge_when_undoped_eV": 0.168, "change_eV": 0.029}]}, "TASK, a meta-GGA made for band gaps": {"k_mesh": "5×5×5, through Γ", "spin": "It was run without spin.", "outcome": "The dopant mixes so strongly with the host's valence band that its holes are neither clearly free nor clearly bound, so they are given no number, Fermi level or mass.", "undoped_gap_eV": 1.374, "gap_change_eV": -0.117, "conduction_edge": {"shift_eV": 0.04, "weight_kept_percent": 94, "on_the_dopant_percent": 0.4, "split_between": [{"shift_eV": -0.041, "weight_percent": 19}, {"shift_eV": 0.028, "weight_percent": 35}, {"shift_eV": 0.086, "weight_percent": 39}]}, "valence_edge": {"shift_eV": 0.156, "weight_kept_percent": 87, "on_the_dopant_percent": 3.6, "split_between": [{"shift_eV": -0.736, "weight_percent": 11}, {"shift_eV": 0.156, "weight_percent": 87}]}, "gap_between_the_cell's_filled_and_empty_bands_at_the_k_points_run_eV": 0.125, "next_valleys": [{"band": "conduction", "at": "0.25 of the way from K to H", "from_the_edge_when_undoped_eV": 0.022, "change_eV": 0.042}]}, "LAK, a meta-GGA made for gaps and bonding": {"k_mesh": "5×5×5, through Γ", "spin": "It was run without spin.", "outcome": "The dopant mixes so strongly with the host's valence band that its holes are neither clearly free nor clearly bound, so they are given no number, Fermi level or mass.", "undoped_gap_eV": 1.193, "gap_change_eV": -0.099, "conduction_edge": {"shift_eV": 0.047, "weight_kept_percent": 95, "on_the_dopant_percent": 0.5, "split_between": [{"shift_eV": -0.033, "weight_percent": 19}, {"shift_eV": 0.029, "weight_percent": 35}, {"shift_eV": 0.098, "weight_percent": 40}]}, "valence_edge": {"shift_eV": 0.145, "weight_kept_percent": 88, "on_the_dopant_percent": 3.5, "split_between": [{"shift_eV": -0.753, "weight_percent": 10}, {"shift_eV": 0.145, "weight_percent": 88}]}, "gap_between_the_cell's_filled_and_empty_bands_at_the_k_points_run_eV": 0.114, "next_valleys": [{"band": "conduction", "at": "0.25 of the way from K to H", "from_the_edge_when_undoped_eV": 0.163, "change_eV": 0.033}]}, "agreement": "At the undoped lattice the gap narrows in r²SCAN, TASK and LAK."}, "run_times": ["PBEsol relaxation of a doped cell in VASP, 6 runs (72 atoms): 267 to 708 s each on 16 vCPUs (AMD EPYC, Intel Xeon).", "r²SCAN+rVV10 relaxation of a doped cell in VASP, 2 runs (72 atoms): 531 to 2,021 s each on 32 vCPUs (AMD EPYC, Intel Xeon).", "r²SCAN bands of the doped cell in VASP (72 atoms): 1,535 s on 32 vCPUs (AMD EPYC).", "r²SCAN+rVV10 stress of the doped cell in VASP (72 atoms): 1,548 s on 32 vCPUs (AMD EPYC).", "r²SCAN+rVV10 stress of the undoped cell in VASP (72 atoms): 1,370 s on 32 vCPUs (AMD EPYC).", "r²SCAN bands of the undoped cell in VASP (72 atoms): 862 s on 32 vCPUs (Intel Xeon).", "r²SCAN bands of the undoped cell with carriers in a uniform background in VASP (72 atoms): 816 s on 32 vCPUs (Intel Xeon).", "TASK bands of the doped cell in VASP (72 atoms): 1,198 s on 32 vCPUs (Intel Xeon).", "TASK bands of the undoped cell in VASP (72 atoms): 626 s on 32 vCPUs (AMD EPYC).", "TASK bands of the undoped cell with carriers in a uniform background in VASP (72 atoms): 960 s on 32 vCPUs (AMD EPYC).", "LAK bands of the doped cell in VASP (72 atoms): 1,015 s on 32 vCPUs (AMD EPYC).", "LAK bands of the undoped cell in VASP (72 atoms): 811 s on 32 vCPUs (AMD EPYC).", "LAK bands of the undoped cell with carriers in a uniform background in VASP (72 atoms): 707 s on 32 vCPUs (AMD EPYC).", "HSE06 bands of the doped cell in VASP (72 atoms): 10,466 s on 32 vCPUs (AMD EPYC).", "HSE06 bands of the undoped cell in VASP (72 atoms): 8,889 s on 32 vCPUs (AMD EPYC).", "HSE06 bands of the undoped cell with carriers in a uniform background in VASP (72 atoms): 7,851 s on 32 vCPUs (Intel Xeon)."]}